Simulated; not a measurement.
{"formula": "La2UN4", "space_group": "Pbam", "property": "spin–orbit splittings at the band edges", "method": {"name": "r²SCAN with spin–orbit coupling", "program": "dft", "known_error": "In our tests on 11 semiconductors with no atom heavier than tellurium, r²SCAN's split-off energies were typically 5% under the measured ones (in Carrier and Wei, arXiv:cond-mat/0403409), while its gaps are usually too narrow, and its spin splittings have had only one test against measurement (Sakano et al., arXiv:1205.3005)."}, "notes": ["The bands, and so the gap, were made self-consistent with spin–orbit coupling, with no atom moved.", "The crystal has an inversion, which with time reversal keeps every level twofold, so no band's spins are split.", "Coordinates of k are in the reciprocal axes of the conventional cell.", "The remaining notes are on the crystal's structure and ground state.", "In our tests against measurement, r²SCAN bound U₂N₃ too strongly, by 0.12 to 0.15 eV per atom, though it had UN's formation energy right.", "The gap in r²SCAN is typically 20 to 30% too narrow, by our tests.", "With spin–orbit coupling a gap in r²SCAN is usually too narrow, so it needn't be nearer the real one than the gap without."], "values": {"r²SCAN_gap_without_the_coupling_eV": 1.4, "r²SCAN_gap_with_the_coupling_eV": 1.18, "valence_top_at": "zone-boundary point k = (0, 0, 0.5)", "conduction_bottom_at": "near k = (0.4, 0, 0)", "valence_spin_splitting_meV": 0, "valence_spin_splitting_coefficient_α_eV_Å": 0, "conduction_spin_splitting_meV": 0, "conduction_spin_splitting_coefficient_α_eV_Å": 0}, "structure": {"cell": {"a": 6.101, "b": 10.263, "c": 3.622}, "sites": [["La", "4g", 0.0622, 0.3235, 0], ["U", "2b", 0, 0, 0.5], ["N", "4g", 0.2204, 0.0434, 0], ["N", "4h", 0.1373, 0.8168, 0.5]], "relaxed_in": "r²SCAN", "starting_structure": "a calculated one from the Alexandria database"}, "ground_state": {"method": "r²SCAN", "program": "dft", "energy_above_hull_meV_per_atom": 0, "magnetic_order": "none"}, "notes_on_the_results": {"notes": ["Without the coupling, neither edge is a threefold level that lies clear of the other bands, so no split-off energy is given."]}, "run_times": {"this_property": ["r²SCAN+SOC single point with band energies (14 atoms, 48 k-points, with a search for the band edges over many further k-points): 18 s on 16 vCPUs (AMD EPYC)."]}}